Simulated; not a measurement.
{"formula": "Cu4Au3Ga4", "space_group": "P1", "property": "plasma frequency and Fermi velocity", "method": {"name": "r²SCAN", "program": "The DFT code and BoltzTraP2 26.3.1", "known_error": "In our tests on 28 metals, its plasma frequencies missed the measured ones by 13% in the median and were mostly too high, most of all in the magnets Fe and FeSn, at 1.7 and 2.6 times the measured."}, "notes": ["BoltzTraP2 interpolated the bands from 5106 irreducible k-points. The sums over the Fermi surface are at 300 K, without spin–orbit coupling. The plasma frequency is Drude's, unscreened. All electrons are taken to have one mean free path λ, which isn't calculated. Correlations that make electrons heavier are left out.", "The remaining notes are on the crystal's structure and ground state.", "The crystal's structure is within 0.1 Å of space group Imm2."], "values": {"plasma_frequency_eV": 5.94, "rms_fermi_velocity_1e5_m_per_s": 8.67, "resistivity_times_mean_free_path_1e-16_ohm_m2": 13.0, "lowest_plasma_frequency_eV": 5.16, "highest_plasma_frequency_eV": 6.64, "resistivity_times_mean_free_path_along_best_axis_1e-16_ohm_m2": 10.5, "resistivity_times_mean_free_path_along_worst_axis_1e-16_ohm_m2": 18.1}, "structure": {"cell": {"a": 3.007, "b": 4.283, "c": 13.071, "alpha": 99.57, "beta": 96.4, "gamma": 89.95}, "sites": [["Cu", "1a", 0, 0, 0], ["Cu", "1a", 0.1227, 0.6214, 0.245], ["Cu", "1a", 0.3561, 0.3588, 0.7185], ["Cu", "1a", 0.7079, 0.7087, 0.4187], ["Au", "1a", 0.1829, 0.1831, 0.3677], ["Au", "1a", 0.537, 0.5354, 0.0701], ["Au", "1a", 0.8176, 0.822, 0.6452], ["Ga", "1a", 0.4124, 0.9139, 0.8286], ["Ga", "1a", 0.5966, 0.0966, 0.1923], ["Ga", "1a", 0.7659, 0.2671, 0.5367], ["Ga", "1a", 0.9438, 0.4443, 0.8889]], "relaxed_in": "r²SCAN", "starting_structure": "a calculated one from the Alexandria database"}, "ground_state": {"method": "r²SCAN", "program": "dft", "energy_above_hull_meV_per_atom": 110, "magnetic_order": "none"}, "notes_on_the_results": {"notes": ["The plasma frequency is 6.64 eV along b, 5.93 along a and 5.16 normal to the ab plane, with a root mean square of 5.94. On their own k-mesh, these sums have 0.27 states per eV and atom at the Fermi level.", "The resistivity times λ is 10.5 × 10⁻¹⁶ Ω m² along b, 12.5 along a and 18.1 normal to the ab plane, with a harmonic mean of 13.0."]}, "run_times": {"this_property": ["r²SCAN single point with band energies, 13 runs (11 atoms, 330 k-points): from 36 s (bands at 235 k-points) to 3.2 min (bands at 851 k-points) on 16 vCPUs (Intel Xeon), summing to 22 min.", "BoltzTraP2, band interpolation and Boltzmann transport, 3 runs (11 atoms, 7 bands): from 16 s (661 irreducible k-points) to 34 s (1,802 irreducible k-points) on 4 vCPUs (AMD EPYC), summing to 67 s.", "BoltzTraP2, band interpolation and Boltzmann transport (11 atoms, 7 bands, 5,106 irreducible k-points): 65 s on 32 vCPUs (AMD EPYC).", "Together these used 6.5 vCPU-hours."]}}